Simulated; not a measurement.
{"formula": "TlSnVCl6", "space_group": "P312", "property": "Bader charges", "method": {"name": "r²SCAN+U+rVV10 (U = 1 eV on V), with Bader's analysis of the density", "program": "our DFT code", "known_error": "In our tests on over 100 crystals, our DFT code's and VASP's mean charges of an element differed by 0.01 e in the median, and by about 0.3 e at most, in perchlorates, where our DFT code's match a calculation with all the electrons."}, "notes": ["A Bader charge is not an oxidation state: in a salt it's usually smaller, and in an alloy it also counts how the atoms share the space.", "Our own script averages the atoms' charges, and gives any maximum of the density on a bond between two like atoms of a non-metal or metalloid to those atoms.", "The values leave out spin–orbit coupling.", "The remaining notes are on the crystal's structure and ground state.", "In our tests on five chlorides and bromides, the gap in r²SCAN with a U was up to 1.5 eV too narrow.", "r²SCAN+U+rVV10 can choose the wrong magnetic order, or give one to a crystal that really has none."], "caution": "The crystal's structure or ground state is in some doubt; see the notes after the results.", "values": {"mean_charges_e": {"Tl": 0.79, "Sn": 1.38, "V": 1.77, "Cl": -0.66}, "mean_basin_volumes_Å3": {"Tl": 32.6, "Sn": 22.2, "V": 9.5, "Cl": 32.1}}, "structure": {"cell": {"a": 6.895, "c": 6.452}, "sites": [["Tl", "1a", 0, 0, 0], ["Sn", "1d", "1/3", "2/3", 0.5], ["V", "1f", "2/3", "1/3", 0.5], ["Cl", "6l", 0.3903, 0.044, 0.7172]], "relaxed_in": "r²SCAN+U+rVV10 (U = 1 eV on V)", "starting_structure": "a calculated one from the Alexandria database"}, "ground_state": {"method": "r²SCAN+U+rVV10", "program": "our DFT code", "energy_above_hull_meV_per_atom": 85, "magnetic_order": "ferromagnetic", "kind_of_order_is_decided_in_this_method": false}, "notes_on_the_results": {"notes": ["The basins leave out 3% of the cell, where the density is under 0.001 electrons per bohr³.", "The remaining notes are on the crystal's structure and ground state.", "The magnetic order is undecided, since the lowest states are too close to rank with confidence.", "The gap depends on the order: in r²SCAN+U+rVV10 and on the same k-points, another state, with opposed spins and no net moment, has a gap that is 0.08 eV wider."]}, "run_times": {"this_property": ["Our DFT code, r²SCAN+U+rVV10 single point with Bader charges (9 atoms, 150 k-points, spin-polarised): 88 s on 4 vCPUs (Intel Xeon)."]}}